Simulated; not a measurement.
{"formula": "BaCuBi", "space_group": "P6_3/mmc", "property": "optical response and colour of a metal", "method": {"name": "r²SCAN+rVV10", "program": "dft", "known_error": "In our tests on 21 metals, its reflectance near 633 nm missed the measured one by 4 percentage points in the median, but by 19 to 28 in copper, TiN and AuAl₂, and in an earlier test by 38 in VN."}, "notes": ["The spectrum is that of independent particles, without local fields or spin–orbit coupling. The free electrons' damping isn't calculated, but taken as 0.1 eV. The transitions between bands are smeared by 0.1 eV, and their lifetimes, which would smooth peaks and dips, are left out.", "A reflectance is a flat surface's at normal incidence, and the colour is that of its mirror reflection in daylight. They and ε are means over polarisations. The film is free-standing and has that mean ε, and the sunlight is AM1.5G. The sphere is far smaller than the wavelength, and a value for a range is a mean over photon energy. The dip is the lowest clear local minimum from 390 to 750 nm, and its place is only rough.", "r²SCAN+rVV10 puts the filled d bands of Cu too high, so any transitions from them begin too low, in a true metal by some tenths of an eV."], "caution": "Some of these results are doubtful; see the notes after them.", "structure": {"cell": {"a": 4.691, "c": 9.525}, "sites": [["Ba", "2a", 0, 0, 0], ["Cu", "2c", "1/3", "2/3", 0.25], ["Bi", "2d", "1/3", "2/3", 0.75]], "relaxed_in": "r²SCAN+rVV10", "starting_structure": "a measured one from the Crystallography Open Database"}, "values": {"unscreened_plasma_energy_of_free_electrons_eV": null, "polarisation_of_plasmon_and_onset": "none, as they are those of the mean ε", "lowest_plasmon_eV": null, "interband_onset_eV": null, "reflectance_percent": {"450 nm": 35, "550 nm": 49, "633 nm": 53, "650 nm": 52}, "permittivity_at_633_nm": {"ε1": 9.0, "ε2": 24}, "dip_in_reflectance": {"wavelength_nm": 420, "reflectance_percent": 34}, "interband_ε2": {"0.5 eV": 2.3, "0.75 eV": 3.4, "1 eV": 5.5, "1.25 eV": 7.7, "1.5 eV": 10, "2 eV": 24, "3 eV": 8.6, "5 eV": 8.2}, "colour_CIELAB": {"L*": 75, "a*": -1, "b*": 15, "C*": 15}, "sunlight_absorbed_by_an_opaque_piece_percent": 56, "daylight_through_a_10_nm_film_percent": 28, "width_of_hyperbolic_range_eV": 0.0, "absorption_of_a_small_sphere_in_water_um2_per_um3": {"400 to 700 nm": 15, "700 to 1350 nm": 1.7}, "mean_interband_ε2_from_800_to_2500_nm": 5.9}, "ground_state": {"method": "r²SCAN+rVV10", "program": "dft", "energy_above_hull_meV_per_atom": 62, "magnetic_order": "none"}, "notes_on_the_results": {"notes": ["In this method it is a semimetal, whose few free carriers depend on how the Fermi level is smeared. Their plasma energy comes out about 0.6 eV (0.6 across c and 0.3 along c), which is too rough to count as a value, and the plasmon gets none either.", "Up to 8 eV, the mean ε₂ of the transitions between bands has local peaks of 24 at 1.9 eV, 13 at 3.3 eV and 8.6 at 4.9 eV. It is already over 1 at 0.3 eV, the lowest energy that is looked at, so no onset is given.", "At 633 nm, depending on the polarisation, it reflects 56% across c and 47% along c, a contrast of 9 points.", "Between 0.5 and 5 eV, a small sphere of it in water absorbs with its most prominent peak at 2.63 eV, where its cross-section for each volume is 22 μm² per μm³ and ε is 0.79 + 9.3i for the polarisation that absorbs most. By 5 eV that cross-section has risen further, to 56. The sphere's plasmon needs ε₁ near −3.5 and a small ε₂.", "From 3.76 eV to 4.60 eV, ε₁ is negative for one polarisation and positive for another, and that is the widest of several such stretches. But to count as hyperbolic it has to be larger in size than ε₂ in both, and no such range is 0.05 eV wide. Within that stretch it comes nearest at 4.24 eV, where ε is −0.95 + 8.1i across c and 2.9 + 4.7i along c.", "The remaining notes are on the crystal's structure and ground state.", "The ground state's bands, in r²SCAN+rVV10, touch or overlap only slightly, and that functional can close a real gap.", "Spin–orbit coupling takes the ground state's density of states at the Fermi level from 0.04 to 0.08 per eV per atom."]}, "run_times": {"this_property": ["r²SCAN+rVV10 single point with independent-particle optics (6 atoms, 405 k-points, 60 empty bands): 15 min on 4 vCPUs (AMD EPYC)."]}}